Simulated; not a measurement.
{"formula": "CsPbAs", "space_group": "R3m", "property": "refractive index and optical absorption", "method": {"name": "r²SCAN with spin–orbit coupling, by independent particles, with the shift that would give HSE06's gap without the coupling, and without excitons, local fields or phonons", "program": "dft", "known_error": "In our tests it missed 15 measured gaps of compounds of Tl, Pb or Bi by 0.4 eV on average, mostly too low, and eight refractive indices were 4% too high."}, "notes": ["Each transition is smeared by 0.1 eV, which limits how well an onset is placed.", "The remaining notes are on the crystal's structure and ground state.", "The ground state's two gaps alone don't show whether spin–orbit coupling has inverted the bands.", "Without spin–orbit coupling, the gap in r²SCAN+rVV10 of a compound of Pb, Bi or Po can be far wider than the real one, as it is in PbTe and Bi₂Te₃.", "With spin–orbit coupling a gap in r²SCAN+rVV10 is usually too narrow, unless the bands are inverted, so it needn't be nearer the real one than the gap without."], "caution": "Some of these results are doubtful; see the notes after them.", "values": {"refractive_index_at_long_wavelengths": 3.38, "electronic_permittivity": 11.4, "refractive_index_at_589_nm": 3.56, "refractive_index_at_589_nm_by_polarisation": {"across c": 3.8, "along c": 3.04}, "birefringence_at_long_wavelengths": 0.571, "birefringence_at_589_nm": 0.757, "abbe_number": null, "onset_of_direct_absorption_at_1_per_μm_eV": 0.57, "onset_above_band_gap_eV": 0.07, "onset_of_direct_absorption_at_10_per_μm_eV": 1.48, "direct_absorption_at_589_nm_per_μm": 19, "efficiency_of_an_ideal_solar_cell_0.5_μm_thick_by_direct_absorption_percent": 13.7}, "structure": {"cell": {"a": 4.341, "c": 20.375}, "sites": [["Cs", "3a", 0, 0, 0], ["Pb", "3a", 0, 0, 0.4832], ["As", "3a", 0, 0, 0.2148]], "relaxed_in": "r²SCAN+rVV10", "starting_structure": "a calculated one from the Alexandria database"}, "ground_state": {"method": "r²SCAN+rVV10", "program": "dft", "energy_above_hull_meV_per_atom": 17, "magnetic_order": "none"}, "notes_on_the_results": {"notes": ["Every transition is moved up by 0.10 eV, which without the coupling would make the least direct gap 0.93 eV, as in HSE06. The coupling narrows r²SCAN's least direct gap by 0.37 eV, to 0.46 eV, which the shift makes 0.57 eV. It narrows r²SCAN's band gap by 0.25 eV, and the same change turns the 0.75 eV in HSE06 into 0.50 eV.", "Up to 8 eV, the mean ε₂, smoothed by 0.1 eV, has a peak of 15 at 3.4 eV.", "Light of 589 nm lies above the direct gap, so the index there is the real part of a complex one, which we haven't tested and which can change fast with the wavelength. The mean index doesn't rise from 656 nm to 486, where it is 3.50 and 3.46, so it has no Abbe number.", "Sunlight (AM1.5G) offers 66.7 mA/cm² above the band gap of 0.50 eV, of which a film 500 nm thick on a mirror, with no reflection at its front, absorbs 62.1 by direct transitions. With only the radiative loss of a perfect absorber with that gap, a film's efficiency would be 13.7%.", "Without the coupling, by the same functional and shift, absorption would reach 1 per μm at 0.93 eV, which is 0.18 eV above its band gap of 0.75 eV; at 589 nm the absorption would be 17 per μm and the index 3.58; a film's efficiency would be 21.8%.", "The coupling could be strong enough here to have inverted the bands, which this crystal's symmetry wouldn't show. If it has, this isn't an ordinary insulator's spectrum.", "The remaining notes are on the crystal's structure and ground state.", "The crystal lies 17 meV per atom above another structure of this formula, one built by analogy with a form of CsPbSb, in space group C2/m."]}, "run_times": {"this_property": ["r²SCAN single point, 2 runs (3 atoms): 10 s (108 k-points) and 17 s (392 k-points) on 4 vCPUs (Intel Xeon).", "r²SCAN single point with band energies, 4 runs (3 atoms, 196 k-points): from 5 s (bands at 11 k-points) to 11 s (bands at 151 k-points) on 4 vCPUs (Intel Xeon), summing to 32 s.", "HSE06 single point with band energies (3 atoms, 196 k-points, bands at 3 k-points): 24 s on 16 vCPUs (Intel Xeon).", "r²SCAN+SOC single point with band energies (3 atoms, 196 k-points, with a search for the band edges over many further k-points): 8 s on 16 vCPUs (Intel Xeon).", "r²SCAN+SOC ground state and band symmetries (3 atoms, 6×6×6 k-mesh): 14 s on 16 vCPUs (Intel Xeon).", "r²SCAN+SOC single point with independent-particle optics (3 atoms, 392 k-points, 25,088-point k-mesh for the optics, 78 bands): 5.0 min on 16 vCPUs (Intel Xeon).", "r²SCAN single point with independent-particle optics (3 atoms, 392 k-points, 25,088-point k-mesh for the optics, 39 bands): 86 s on 16 vCPUs (Intel Xeon).", "r²SCAN single point with independent-particle optics (3 atoms, 320 k-points, 39 bands, k·p interpolation between the k-points): 45 s on 4 vCPUs (Intel Xeon).", "Together these used 2.0 vCPU-hours."]}}